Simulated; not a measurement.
{"formula": "MgAl2O4", "space_group": "Fd-3m", "property": "relaxed structure and ground state", "method": {"name": "optB88-vdW", "program": "VASP 6.6.1", "in_general": "The crystal is relaxed with density functional theory in VASP, a plane-wave PAW code, using optB88-vdW, a nonlocal van der Waals functional, with spin. DFT starts from a learned potential's guess (PET-MAD or PET-OMat) where that lies near the starting structure, and from the starting structure too where the guess goes far. A few collinear magnetic orders are tried wherever a moment survives, and the relaxation keeps the starting symmetry unless such an order lowers it. All this is at 0 K, for perfectly ordered crystals, without zero-point energy, spin–orbit coupling or a Hubbard U. VASP gives the energies, forces and stresses, and our own optimiser moves the atoms and the cell, with the stress corrected for the finite cutoff."}, "structure": {"origin_choice": 2, "cell": {"a": 8.139}, "sites": [["Mg", "8a", 0.125, 0.125, 0.125], ["Al", "16d", 0.5, 0.5, 0.5], ["O", "32e", 0.2634, 0.2634, 0.2634]], "relaxed_in": "optB88-vdW", "starting_structure": "a measured one from the Crystallography Open Database", "before_relaxation": {"space_group": "Fd-3m", "origin_choice": 2, "cell": {"a": 8.09}, "sites": [["Mg", "8a", 0.125, 0.125, 0.125], ["Al", "16d", 0.5, 0.5, 0.5], ["O", "32e", 0.2633, 0.2633, 0.2633]]}}, "values": {"volume_Å3_per_atom": 9.63, "density_g_per_cm3": 3.5, "formation_energy_eV_per_atom": -3.294, "band_gap_eV": 5.37, "least_direct_gap_eV": 5.38, "magnetic_order": "none"}, "measured": ["Measured at an unlisted temperature: a = 8.090 Å (Finger et al., Physics and Chemistry of Minerals, 1986; COD 9005807). The relaxed volume is 1.8% larger. In the measured cell, the relaxed fractional coordinates put every atom within 0.01 Å of its measured place."], "notes_on_the_results": {"notes": ["Relaxed MgAl₂O₄: space group Fd-3m, 14 atoms in the primitive cell, 9.63 Å³ per atom, 3.50 g/cm³", "Neighbours: Mg has 4 O at 1.95 Å [MgO₄ tetrahedron]. Al has 6 O at 1.93 Å [AlO₆ octahedron, angles 83 to 97°]. O has 3 Al at 1.93 Å and 1 Mg at 1.95 Å. The shortest Al–Al distance is 2.88 Å, Mg–Al 3.37 Å and Mg–Mg 3.52 Å.", "Formation energy: −3.294 eV per atom, from hcp Mg (space group P6_3/mmc), fcc Al (space group Fm-3m) and O₂ molecules.", "Magnetism: no moments survive from a start with parallel spins.", "Band gap (optB88-vdW): 5.37 eV, indirect, from a point near k = (0.24, 0.24, 0.05) to Γ. At their nearest, the two edges' k-points lie 0.26 Å⁻¹ apart. The least direct gap is 5.38 eV, at Γ. Here k is in the reciprocal axes of the conventional cell."]}, "run_times": {"this_calculation": ["VASP, optB88-vdW single point, 2 runs (14 atoms): 31 s (4×4×4 k-mesh, spin-polarised, light settings) and 34 s (6×6×6 k-mesh) on 16 vCPUs (AMD EPYC).", "The learned potential PET-OMat, finite-difference Hessian to precondition DFT's relaxation (14 atoms): 10 s on 4 vCPUs (AMD EPYC).", "VASP, optB88-vdW relaxation (14 atoms, 4×4×4 k-mesh, 3 steps): 58 s on 16 vCPUs (AMD EPYC).", "VASP, optB88-vdW single point with band energies (14 atoms, 4×4×4 k-mesh, bands at 42 k-points): 51 s on 16 vCPUs (AMD EPYC).", "Together these used 47 vCPU-minutes."]}}